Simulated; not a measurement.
{"series": "Co(CO)3(NO)*, on the clean faces of conductors", "what_changes": "the face", "about": "These values are gathered from the members' own records, and the series may have further members that aren't given here. A pair of members is compared in the methods that have both. The methods disagree on it if two put it in opposite orders, each by more than any stated margin, and it's otherwise too close to tell if one is within that margin. Signs are counted likewise. A percentage is null where the mean size is within the margin. Agreement between methods doesn't show that they're right.", "quantities": [{"quantity": "the energy of Co(CO)3(NO)(g) → Co(CO)3(NO)*, in eV", "methods_and_checks": ["Plane-wave PAW DFT. rev-vdW-DF2 made the structures and vibrations, from starts that learned potentials proposed, and r²SCAN+rVV10, optB88-vdW and RPBE are single points on those structures. optB88-vdW is close kin to rev-vdW-DF2, so their agreement shows little, and RPBE has no dispersion, so it binds large fragments too weakly. A star marks what is adsorbed. Each fragment is alone in its cell on a clean face, where a film that grows is crowded and rough. Energies are electronic, with no zero-point energy unless they say so. Against 9 binding energies of H, O and small molecules on Ru, Rh and Ir, derived from measurements, the mean absolute error was 0.33 eV (29% of the mean size) in rev-vdW-DF2, 0.49 (43%) in r²SCAN+rVV10, 0.33 (29%) in optB88-vdW and 0.29 (25%) in RPBE. In rev-vdW-DF2, all of them were too strong. RPBE's error is mostly that of NH₃ and two alkanes, which it binds too weakly or not at all. In rev-vdW-DF2, 7 differences between them of over 0.2 eV (0.61 on average) were 25% off, and 100% had the right sign. So rev-vdW-DF2 missed our pass mark (0.2 eV and 25%, with differences under 50% off and 85% right in sign). Trends between faces are barely tested. No measured case had a halogen, a precursor or a large ligand, or was on Mo or a compound. In all 26 whole reactions that were checked against tabulated enthalpies (of metal halides, carbonyls and RuO₄), all four methods put the way from the gaseous precursor to the film too far uphill, by a mean 1.6 to 1.9 eV a molecule (47% to 57% of the mean size). Their spread doesn't show this error, and how it's shared among the steps is unknown."], "members": [{"member": "Co(0001)", "note": "It has a ligand that touches its Co only by another atom than the usual N, which is 2.54 Å away. In DFT 1 of its 5 starts didn't stay whole, and the lowest of those became Co(CO)2(NO)* + CO*, so this minimum may be a high and short-lived one, whose energy is no guide to how strongly the face binds it.", "rev-vdW-DF2": -2.89, "r²SCAN+rVV10": -2.85, "optB88-vdW": -2.75, "RPBE": -0.61}, {"member": "CoAl(110)", "note": "In DFT 3 of its 6 starts didn't stay whole, and the lowest of those became CoN(CO)3* + O*, so this minimum may be a high and short-lived one, whose energy is no guide to how strongly the face binds it.", "rev-vdW-DF2": -2.85, "r²SCAN+rVV10": -3.2, "optB88-vdW": -2.87, "RPBE": -1.1}, {"member": "CoSi(100)", "note": "It has a pose 0.45 eV lower in rev-vdW-DF2 that counts as broken, though its Co–C distance is only 2.57 Å, so its energy depends on where a bond is taken to end. In DFT 4 of its 5 starts didn't stay whole, and the lowest of those became CoN(CO)2* + CO* + O*, so this minimum may be a high and short-lived one, whose energy is no guide to how strongly the face binds it.", "rev-vdW-DF2": -1.92, "r²SCAN+rVV10": -2.33, "optB88-vdW": -1.93, "RPBE": -0.34}, {"member": "CoSi₂(110)", "note": "It has a ligand that touches its Co only by another atom than the usual N, which is 2.76 Å away. It is 0.16 eV higher in rev-vdW-DF2 in the lowest pose found with no bond past the usual limit.", "rev-vdW-DF2": -2.38, "r²SCAN+rVV10": -2.78, "optB88-vdW": -2.38, "RPBE": -0.88}, {"member": "CoSi₂(111)", "rev-vdW-DF2": -0.39, "r²SCAN+rVV10": -0.46, "optB88-vdW": -0.52, "RPBE": 0.21}], "agreement": {"margin": 0.05, "all methods but RPBE": {"on_each_member's_sign": {"agree": 5, "disagree": 0}, "on_each_pair's_order": {"agree": 9, "disagree": 0, "too_close_to_tell": 1}}, "all methods": {"on_each_member's_sign": {"agree": 4, "disagree": 1}, "on_each_pair's_order": {"agree": 8, "disagree": 1, "too_close_to_tell": 1}}, "r²SCAN+rVV10 against rev-vdW-DF2": {"on_each_member's_sign": {"agree": 5, "disagree": 0}, "on_each_pair's_order": {"agree": 9, "disagree": 0, "too_close_to_tell": 1}, "mean_difference": -0.238, "mean_absolute_difference_as_percent_of_the_mean_size": 12.2, "mean_absolute_difference_in_changes_between_members_as_percent_of_their_mean_size": 20.7}, "optB88-vdW against rev-vdW-DF2": {"on_each_member's_sign": {"agree": 5, "disagree": 0}, "on_each_pair's_order": {"agree": 9, "disagree": 0, "too_close_to_tell": 1}, "mean_difference": -0.004, "mean_absolute_difference_as_percent_of_the_mean_size": 2.9, "mean_absolute_difference_in_changes_between_members_as_percent_of_their_mean_size": 9.4}, "RPBE against rev-vdW-DF2": {"on_each_member's_sign": {"agree": 4, "disagree": 1}, "on_each_pair's_order": {"agree": 8, "disagree": 1, "too_close_to_tell": 1}, "mean_difference": 1.54, "mean_absolute_difference_as_percent_of_the_mean_size": 73.9, "mean_absolute_difference_in_changes_between_members_as_percent_of_their_mean_size": 60.9}}}]}